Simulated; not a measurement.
{"material": "amorphous Si₅₆Al₃₇Zr₇ oxynitride with 6% N", "family": "silicate glasses and oxynitrides", "design": {"base": "Si", "second": "Al", "second_percent": 37, "third": "Zr", "third_percent": 7, "fourth": null, "fourth_percent": 0, "nitrogen": 6}, "nominal_atomic_percent": {"Al": 13.4, "N": 3.83, "O": 59.97, "Si": 20.27, "Zr": 2.53}, "method": "One cell of this glass, which learned potentials quenched from the melt and DFT then relaxed. One cell's values scatter about the glass's. Springs kept the hot anions from pairing. So fast a quench leaves more disorder than a real glass has, and the composition may really crystallise or unmix. VASP then calculated the cells in r²SCAN+rVV10 at one k-point, without spin. A learned potential proposes how the ions follow a strain or a field, and directions in which it slides are pinned. That can leave one cell's modulus a fifth too high. The moduli are Voigt's averages, an upper bound. Neighbours are counted within 1.32 times the cation's usual distance to its three nearest anions, and their means are over the cations. The mean bond length averages each kind of bond's median. The formation energy is from the elements' crystals and molecules, with no correction. The electrons' responses are plain r²SCAN's. The spectrum is of independent electrons on a finer mesh, with the empty bands raised by HSE06's shift. Tauc's line is fitted where α is 30,000 to 200,000 per cm, and no gap is given where it ends well below the cells' lowest transitions. The index is at 633 nm, from ε∞ in a finite field, with that spectrum's dispersion.", "check_against_measurements": {"summary": "Against measurements on dense films and bulk glasses of oxides and oxynitrides, this method's mean error, and its root-mean-square error in a change, were: density 1% low and 5% (45 cases); Young's modulus 18% low and 21% (29 cases); index 1% high and 3% (34 cases); dielectric constant κ 3% low and 37% (76 cases); Tauc gap 13% low and 23% (31 cases, and 1 with no value). Over amorphous materials of all sorts, they were 1% high and 2% for 50 bond lengths, and 1% high and 13% for 53 coordination numbers. No formation energy or thermal conductivity was compared.", "properties": {"density": {"bar": "met", "least_change_taken_as_resolved": "12%"}, "Young's modulus": {"bar": "missed, with an error in a change of 21% (23% among films), against a bar of 11% and 64% for predicting no change", "least_change_taken_as_resolved": "26%"}, "refractive index": {"bar": "missed, with an error in a change of 4.1% among films, against a bar of 3.5% and 19% for predicting no change", "least_change_taken_as_resolved": "7%"}, "dielectric constant κ": {"bar": "missed, with an error in a change of 37% (45% among films), against a bar of 15% and 90% for predicting no change", "least_change_taken_as_resolved": "45%"}, "Tauc gap": {"bar": "missed, with an error in a change of 23%, against a bar of 9% and 39% for predicting no change", "least_change_taken_as_resolved": "26%"}, "mean bond length": {"bar": "missed, with an error in a change of 2.7% among films, against a bar of 2% and 22% for predicting no change", "least_change_taken_as_resolved": "4%"}, "mean coordination number": {"bar": "missed, with an error in a change of 13% (15% among films), against a bar of 10% and 69% for predicting no change", "least_change_taken_as_resolved": "17%"}}}, "atoms_in_the_cell": {"Al": 14, "N": 4, "O": 59, "Si": 20, "Zr": 2}, "density_g_per_cm3": 2.886, "youngs_modulus_gpa": 103.594, "mean_coordination": 4.389, "mean_bond_length_angstrom": 1.756, "formation_energy_ev_per_atom": -2.918, "bulk_modulus_gpa": 71.374, "shear_modulus_gpa": 41.171, "failures": [], "structure_from_the_learned_potential": {"cubic_cell_side_angstrom": 10.72, "positions_angstrom": {"Al": [[1.213, 4.352, 6.098], [2.724, 0.667, 3.092], [1.565, 4.416, 0.24], [10.696, 7.341, 10.074], [10.327, 0.802, 3.41], [1.687, 1.446, 6.571], [9.727, 10.637, 5.96], [7.113, 5.601, 3.146], [9.798, 5.859, 4.732], [1.983, 1.512, 10.69], [10.392, 10.519, 8.592], [6.158, 0.075, 3.696], [4.117, 4.262, 10.16], [2.992, 7.184, 0.78]], "N": [[0.932, 4.578, 2.053], [0.329, 7.452, 3.063], [2.86, 6.419, 2.488], [4.737, 3.512, 6.0]], "O": [[5.709, 6.372, 2.499], [9.2, 4.243, 4.872], [7.795, 10.597, 0.413], [9.78, 6.846, 0.719], [5.234, 10.618, 0.036], [0.589, 5.406, 9.779], [5.095, 7.544, 8.817], [5.038, 0.997, 6.387], [6.265, 9.808, 5.14], [9.006, 4.274, 9.371], [6.219, 1.853, 4.284], [10.059, 10.689, 1.889], [4.72, 3.959, 8.563], [1.227, 2.742, 5.546], [7.659, 2.86, 7.512], [4.756, 10.462, 2.696], [6.697, 4.81, 4.667], [10.6, 4.708, 7.197], [1.178, 1.689, 2.973], [3.643, 1.66, 4.182], [2.621, 4.761, 7.066], [8.517, 8.598, 2.116], [2.865, 2.186, 7.675], [4.584, 4.055, 2.392], [5.768, 4.115, 0.127], [7.288, 3.994, 2.349], [6.945, 5.817, 8.907], [2.002, 9.789, 3.183], [0.135, 0.686, 7.093], [2.35, 10.659, 5.951], [5.602, 6.064, 6.685], [1.618, 8.213, 5.303], [9.739, 6.832, 8.51], [2.959, 0.556, 1.188], [3.107, 5.57, 10.702], [3.345, 9.489, 9.33], [8.748, 6.282, 3.198], [3.755, 8.588, 6.843], [0.648, 2.589, 0.556], [7.442, 7.827, 7.452], [9.267, 1.246, 4.858], [7.617, 0.377, 6.955], [10.61, 9.099, 9.678], [10.508, 9.924, 4.455], [5.673, 9.871, 7.961], [2.836, 3.098, 10.473], [1.418, 8.964, 7.828], [9.653, 2.537, 2.695], [9.155, 0.937, 9.005], [6.771, 1.65, 9.465], [7.69, 0.187, 2.939], [3.94, 8.584, 1.028], [9.527, 9.319, 7.205], [1.338, 0.248, 9.615], [6.163, 1.918, 1.31], [9.4, 7.064, 5.863], [4.194, 5.649, 4.542], [0.88, 5.463, 4.626], [1.712, 7.881, 10.435]], "Si": [[2.293, 9.149, 6.445], [6.107, 10.53, 6.553], [1.341, 5.925, 3.062], [9.044, 7.762, 7.236], [0.417, 2.956, 2.151], [9.553, 7.371, 2.195], [8.552, 10.187, 1.792], [0.972, 8.842, 3.949], [4.418, 8.914, 8.288], [10.15, 5.132, 8.64], [6.525, 0.82, 0.147], [5.917, 3.488, 1.632], [3.652, 3.557, 7.35], [4.824, 2.055, 5.174], [5.319, 5.015, 5.508], [4.304, 5.666, 2.934], [6.248, 6.843, 7.925], [1.692, 9.29, 9.44], [4.217, 10.122, 1.196], [7.894, 1.409, 8.192]], "Zr": [[8.194, 2.845, 4.144], [7.071, 3.935, 9.096]]}}, "structure_relaxed_by_dft": {"cubic_cell_side_angstrom": 10.688, "positions_angstrom": {"Al": [[1.213, 4.402, 6.085], [2.444, 0.633, 3.236], [1.515, 4.334, 0.306], [0.029, 7.285, 10.009], [9.928, 0.744, 3.296], [1.565, 1.499, 6.474], [9.551, 10.652, 5.96], [7.077, 5.619, 3.138], [9.867, 6.033, 4.588], [1.981, 1.459, 0.134], [10.387, 10.464, 8.546], [6.422, 0.049, 3.647], [4.041, 4.201, 10.152], [3.018, 7.154, 0.812]], "N": [[0.914, 4.536, 2.131], [0.222, 7.361, 3.13], [2.88, 6.432, 2.573], [4.718, 3.368, 5.945]], "O": [[5.687, 6.447, 2.56], [9.326, 4.386, 4.729], [7.635, 10.557, 0.344], [9.838, 6.747, 0.693], [5.063, 0.087, 10.653], [0.567, 5.3, 9.769], [4.903, 7.411, 8.484], [5.019, 0.816, 6.232], [6.588, 9.758, 5.105], [8.843, 4.303, 9.279], [6.271, 1.806, 4.23], [10.101, 10.634, 1.675], [4.634, 3.836, 8.554], [1.254, 2.826, 5.458], [7.661, 2.896, 7.426], [5.163, 10.268, 2.58], [6.748, 4.724, 4.654], [10.577, 4.635, 7.203], [0.959, 1.618, 3.064], [3.673, 1.557, 4.023], [2.653, 4.724, 7.045], [8.481, 8.56, 1.889], [2.802, 2.091, 7.595], [4.625, 4.1, 2.517], [5.678, 4.071, 0.134], [7.284, 4.06, 2.313], [6.818, 5.957, 9.328], [1.886, 9.662, 3.165], [0.062, 0.726, 7.047], [2.171, 0.038, 5.684], [5.993, 5.523, 6.973], [1.424, 8.237, 5.349], [9.757, 6.795, 8.469], [2.966, 0.545, 1.4], [3.062, 5.514, 0.057], [3.372, 9.41, 9.217], [8.645, 6.355, 3.157], [3.688, 8.758, 6.643], [0.631, 2.563, 0.641], [7.437, 7.696, 7.469], [9.169, 1.333, 4.89], [7.663, 0.421, 6.976], [10.602, 9.046, 9.648], [10.257, 9.877, 4.394], [5.733, 9.752, 7.88], [2.804, 3.028, 10.508], [1.387, 9.168, 7.782], [9.471, 2.533, 2.635], [9.177, 0.956, 9.025], [6.77, 1.754, 9.425], [7.995, 0.197, 2.902], [3.916, 8.601, 0.997], [9.468, 9.297, 7.214], [1.39, 0.23, 9.705], [6.185, 1.941, 1.363], [9.378, 7.08, 5.828], [4.365, 5.732, 4.71], [0.988, 5.539, 4.679], [1.753, 7.821, 10.371]], "Si": [[2.185, 9.26, 6.344], [6.208, 10.453, 6.5], [1.373, 5.887, 3.096], [9.04, 7.726, 7.221], [0.32, 2.929, 2.227], [9.487, 7.327, 2.112], [8.593, 10.136, 1.569], [0.799, 8.812, 3.962], [4.384, 8.889, 8.103], [10.088, 5.068, 8.627], [6.425, 0.906, 0.12], [5.904, 3.515, 1.656], [3.608, 3.453, 7.292], [4.821, 1.93, 5.057], [5.417, 4.857, 5.583], [4.329, 5.714, 3.067], [6.286, 6.737, 8.05], [1.727, 9.276, 9.433], [4.27, 10.124, 1.254], [7.942, 1.494, 8.201]], "Zr": [[8.194, 2.986, 4.219], [6.875, 4.035, 8.932]]}}, "run_times": ["melt and quench on the learned potential PET-MAD-S 1.6, 6 runs (97 to 102 atoms): 5,489 to 7,896 s each on 4 vCPUs (AMD EPYC).", "r²SCAN+rVV10 relaxation in VASP, 6 runs (97 to 102 atoms): 290 to 812 s each on 16 vCPUs (AMD EPYC, Intel Xeon).", "r²SCAN response to a field in VASP, 4 runs (97 to 102 atoms): 696 to 1,567 s each on 16 vCPUs (AMD EPYC, Intel Xeon).", "r²SCAN+rVV10 force constants in VASP, 4 runs (97 to 102 atoms): 381 to 509 s each on 16 vCPUs (AMD EPYC, Intel Xeon).", "r²SCAN+rVV10 elastic constants in VASP, 6 runs (97 to 102 atoms): 522 to 974 s each on 16 vCPUs (AMD EPYC, Intel Xeon).", "HSE06 levels in VASP, 4 runs (97 to 102 atoms): 92 to 144 s each on 16 vCPUs (AMD EPYC, Intel Xeon).", "r²SCAN optical spectrum in VASP, 4 runs (97 to 102 atoms): 427 to 615 s each on 16 vCPUs (AMD EPYC, Intel Xeon).", "r²SCAN response to a field in VASP (again, by damped steps, as the Born charges had missed their sum rule) (102 atoms): 1,159 s on 16 vCPUs (Intel Xeon)."]}